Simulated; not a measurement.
{"formula": "VPd5Pt4", "space_group": "C2/m", "property": "relaxed structure and formation energy", "method": {"name": "r²SCAN", "program": "dft", "known_error": "On magnetic metals in our tests, it missed measured formation enthalpies by 0.08 eV per atom and volumes by 2% on average. Its competing phases and elements may have used any of our builds. Put on one zero, their energies agreed within 0.13 meV per atom in nine of ten, but about one magnetic run in fifty ended in another state."}, "notes": ["A learned potential took the relaxation's first steps, and DFT finished it. No distortion of lower symmetry was looked for, except any that an order of spins or orbitals brings, so the crystal may be unstable against one.", "The values with spin–orbit coupling rest on a further run, with no atom moved and the spins started along c. All the others leave it out.", "The hull is built from a list of measured and predicted phases of these elements, in the same method. Most of those were relaxed by a learned potential and then loosely by DFT, which in a few left the potential's cell as it was.", "In our tests the cohesive energies of 22 transition metals missed by 0.4 eV per atom on average, and a compound carries its elements' errors in proportion.", "The states at the Fermi level are averaged over about 0.1 eV.", "A label such as Pd1 counts that element's sites, in the structure's order.", "The formation energy is relative to bcc V, fcc Pd (ferromagnetic in r²SCAN, unlike the real metal; the moments lower that metal by about 10 meV per Pd atom) and fcc Pt.", "Our list of phases has no other structure of this formula, so none was compared.", "r²SCAN can give a metal moments that are too large, or that the real one lacks, and can choose the wrong order."], "values": {"formation_energy_eV_per_atom": -0.218, "energy_above_hull_meV_per_atom": 17, "cohesive_energy_eV_per_atom": 5.01, "band_gap_eV": 0.0, "states_at_fermi_level_per_eV_per_atom": 0.94, "unenhanced_sommerfeld_coefficient_mJ_per_K2_per_mol_of_atoms": 2.21, "density_g_per_cm3": 15.22, "volume_Å3_per_atom": 14.88, "magnetic_order": "antiferromagnetic", "kind_of_order_is_decided_in_this_method": true, "net_moment_μB_per_formula_unit": 0.0, "formation_energy_with_spin_orbit_eV_per_atom": -0.214, "band_gap_with_spin_orbit_eV": 0.0, "states_at_fermi_level_with_spin_orbit_per_eV_per_atom": 0.9, "dimensions_of_bonding": 3, "is_polar": false, "nearest_neighbours_Å": {"V–Pd": 2.67, "Pd–Pt": 2.68, "Pt–Pt": 2.71, "Pd–Pd": 2.74}, "neighbours": {"V": "4 Pd at 2.67 Å, 6 Pt (4 at 2.70 and 2 at 2.74 Å) and 2 V at 2.76 Å [cuboctahedron]", "Pd1": "8 Pd (2 at 2.74, 2 at 2.76 and 4 at 2.79 Å) and 4 Pt at 2.80 Å [cuboctahedron]", "Pd2": "7 Pd at 2.74 to 2.82 Å and 5 Pt (2 at 2.79, 1 at 2.80 and 2 at 2.84 Å) [cuboctahedron]", "Pd3": "2 V at 2.67 Å, 4 Pt (1 at 2.68, 2 at 2.73 and 1 at 2.84 Å) and 6 Pd (2 at 2.76, 2 at 2.79 and 2 at 2.82 Å) [cuboctahedron]", "Pt1": "6 Pt (2 at 2.71, 2 at 2.75 and 2 at 2.76 Å), 5 Pd (2 at 2.73, 2 at 2.79 and 1 at 2.84 Å) and 1 V at 2.74 Å [cuboctahedron]", "Pt2": "6 Pd (1 at 2.68, 3 at 2.80 and 2 at 2.84 Å), 2 V at 2.70 Å and 4 Pt (2 at 2.71 and 2 at 2.76 Å) [cuboctahedron]"}, "lowest_mixture_of_other_formulas": [{"formula": "VPd4Pt3", "space_group": "Immm", "share_of_atoms": 0.533, "formation_energy_eV_per_atom": -0.276, "structure_is_from": "Alexandria"}, {"formula": "VPd5Pt6", "space_group": "Cmmm", "share_of_atoms": 0.4, "formation_energy_eV_per_atom": -0.221, "structure_is_by_analogy": true}, {"formula": "Pd", "share_of_atoms": 0.067}], "energy_above_that_mixture_meV_per_atom": 17}, "structure": {"cell": {"a": 14.314, "b": 2.757, "c": 7.816, "beta": 105.32}, "sites": [["V", "2a", 0, 0, 0], ["Pd", "2c", 0, 0, 0.5], ["Pd", "4i", 0.1988, 0, 0.6008], ["Pd", "4i", 0.4042, 0, 0.1931], ["Pt", "4i", 0.1986, 0, 0.097], ["Pt", "4i", 0.4016, 0, 0.711]], "relaxed_in": "r²SCAN", "before_relaxation": {"source": "a calculated one from the Alexandria database", "space_group": "C2/m", "cell": {"a": 14.452, "b": 2.78, "c": 7.859, "beta": 105.47}, "sites": [["V", "2a", 0, 0, 0], ["Pd", "2c", 0, 0, 0.5], ["Pd", "4i", 0.1983, 0, 0.6001], ["Pd", "4i", 0.4043, 0, 0.1918], ["Pt", "4i", 0.1988, 0, 0.0977], ["Pt", "4i", 0.4021, 0, 0.7127]]}}, "run_times": {"relaxation_and_ground_state": ["The learned potential PET-OMat, first guess at the structure, which DFT may not use (10 atoms): 8 s on 4 vCPUs (Intel Xeon).", "r²SCAN single point, 2 runs (10 atoms): 18 s (60 k-points, spin-polarised) and 23 s (375 k-points, light settings) on 4 vCPUs (AMD EPYC).", "r²SCAN single point, 16 runs (spin-polarised): from 15 s (10 atoms, 360 k-points, light settings) to 2.5 min (40 atoms, 100 k-points, light settings) on 16 vCPUs, summing to 13 min.", "r²SCAN relaxation, 3 runs (spin-polarised): from 28 s (10 atoms, 240 k-points, 5 steps) to 79 s (20 atoms, 315 k-points, 4 steps) on 16 vCPUs (AMD EPYC), summing to 2.8 min.", "r²SCAN single point with band energies, 2 runs (20 atoms, 315 k-points, spin-polarised): 1.9 min (bands at 213 k-points) and 4.9 min (bands at 214 k-points) on 16 vCPUs.", "r²SCAN single point with density of states (20 atoms, 72 k-points, 576-point k-mesh for the density of states, spin-polarised): 56 s on 16 vCPUs (AMD EPYC).", "r²SCAN+SOC single point with density of states (20 atoms, 72 k-points, 576-point k-mesh for the density of states): 10 min on 16 vCPUs (Intel Xeon).", "Together these used 9.0 vCPU-hours."]}}